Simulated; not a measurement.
{"formula": "Mg2TeSe", "space_group": "P3m1", "property": "band gap under pressure", "method": {"name": "r²SCAN+rVV10, from cells of slightly less and more volume with the shape and atoms relaxed, at 0 K", "program": "dft", "known_error": "In our tests of r²SCAN on nine mostly stiff crystals without moments, the gap's dE/d ln V was on average 1.0 eV from the measured one and its dE/dP 7 meV per GPa, though a soft crystal's error per GPa can be many times that."}, "notes": ["The slopes leave out spin–orbit coupling, which can change them.", "The remaining notes are on the crystal's structure and ground state.", "The gap in r²SCAN+rVV10 is typically 20 to 30% too narrow, by our tests.", "With spin–orbit coupling a gap in r²SCAN+rVV10 is usually too narrow, so it needn't be nearer the real one than the gap without."], "caution": "The crystal's structure or ground state is in some doubt; see the notes after the results.", "structure": {"cell": {"a": 4.38, "c": 7.116}, "sites": [["Mg", "1a", 0, 0, 0], ["Mg", "1b", "1/3", "2/3", 0.4598], ["Te", "1a", 0, 0, 0.6073], ["Se", "1b", "1/3", "2/3", 0.0989]], "relaxed_in": "r²SCAN+rVV10", "starting_structure": "a calculated one from the Alexandria database"}, "values": {"gap_slope_with_pressure_meV_per_GPa": 59.5, "gap_slope_with_log_volume_eV": -2.58, "least_direct_gap_slope_with_log_volume_eV": -2.58, "hydrostatic_bulk_modulus_GPa": 43.3}, "ground_state": {"method": "r²SCAN+rVV10", "program": "dft", "energy_above_hull_meV_per_atom": 35, "band_gap_eV": 2.39, "band_gap_with_spin_orbit_eV": 2.13, "magnetic_order": "none"}, "notes_on_the_results": {"notes": ["With 2% less and more volume (steps of 0.02 in ln V), and the shape and atoms relaxed, the pressure changes by +0.90 and −0.83 GPa, which is a bulk modulus of 43.3 GPa. Each 1% of volume changes a by 0.33% and c by 0.33%.", "The r²SCAN+rVV10 gap changes by +49 meV when squeezed and by −54 meV when stretched, so dE/d ln V is −2.58 eV and dE/dP is 59.5 meV per GPa.", "The gap stays direct, so the least direct gap has nearly the same slope.", "The remaining notes are on the crystal's structure and ground state.", "Another structure of this formula, one from Alexandria in space group I-42d, lies 12 meV per atom below the crystal."]}, "run_times": {"this_property": ["r²SCAN+rVV10 relaxation in a fixed cell, 5 runs (4 atoms, 450 k-points): from 16 s (1 step) to 30 s (4 steps) on 4 vCPUs (AMD EPYC), summing to 1.9 min.", "r²SCAN+rVV10 single point with band energies, 3 runs (4 atoms, bands at 46 k-points): from 12 s (108 k-points) to 12 s (100 k-points) on 4 vCPUs (AMD EPYC), summing to 36 s.", "Together these used 9.9 vCPU-minutes."]}}